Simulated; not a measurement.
{"formula": "SrLu2O4", "space_group": "Pnma", "property": "point defect", "of": {"defect": "Cr on Lu's site", "site": ["Lu", "4c", 0.0786, 0.25, 0.8912]}, "method": {"name": "r²SCAN supercell at one k-point, searched from several starting structures in PBEsol, corrected for its size, and set against HSE06's band edges", "program": "VASP 6.6.1, with our DFT code for the band edges and the permittivity, and pydefect 0.10.1 for the correction", "known_error": "Twenty-nine levels of Ti to Cu, nearly all in tetrahedral semiconductors, were 0.2 eV from measured ones on average, but both in gaps of over 3.5 eV were 0.8 too high; formation energies were 0.5 eV off for Schottky and Frenkel pairs, nearly all in halides, and a like calculation of neutral oxygen vacancies was 0.8 eV off."}, "notes": ["Only the nearest neighbours are listed, so longer bonds may be left out.", "The remaining notes are on the crystal's structure and ground state.", "The gap in r²SCAN is typically 20 to 30% too narrow, by our tests."], "caution": "Some of these results are doubtful; see the notes after them.", "values": {"stable_charges": null, "transition_levels": null, "formation_energy_with_fermi_level_at_valence_band_top_eV": null, "formation_energy_with_fermi_level_in_mid_gap_eV": null}, "structure": {"cell": {"a": 9.965, "b": 3.331, "c": 11.73}, "sites": [["Sr", "4c", 0.2462, 0.25, 0.1508], ["Lu", "4c", 0.0739, 0.25, 0.3883], ["Lu", "4c", 0.0786, 0.25, 0.8912], ["O", "4c", 0.0757, 0.25, 0.5762], ["O", "4c", 0.2902, 0.25, 0.8306], ["O", "4c", 0.3776, 0.25, 0.521], ["O", "4c", 0.4816, 0.25, 0.2832]], "relaxed_in": "r²SCAN", "starting_structure": "a calculated one from the Open Quantum Materials Database"}, "ground_state": {"method": "r²SCAN", "program": "our DFT code", "energy_above_hull_meV_per_atom": 0, "magnetic_order": "none"}, "notes_on_the_results": {"notes": ["Charges from +3 to −3 were calculated, in a supercell of 84 atoms whose images lie 10.0 Å apart. There, at one mean-value k-point, away from Γ, VASP relaxed 45 defect structures with PBEsol, and then, with r²SCAN, the best at each charge that the defect held. A relaxation stops, often at its first step in the second functional, once it is predicted to gain under 4 meV more in the first or 8 meV in the second, and that gain is counted. One that runs out of steps may have up to 50 meV left. The size correction (after Kumagai and Oba) uses a static permittivity of 15.9 to 17.7 by axis. Of two sites it is on the one that is lowest at a charge of +3, by 0.38 eV in PBEsol. Its other charges were started only there, and on another site its levels may differ.", "The band edges are HSE06's, by our DFT code, 5.3 eV apart. Aligned by the mean electrostatic potential, HSE06's valence-band top lies 0.94 eV below r²SCAN's, and its conduction-band bottom 0.30 eV above r²SCAN's, whose gap is 4.06 eV with the supercell's settings. Unless it is said below, a deep level stays put while those edges move, so its depth changes by that edge's shift.", "The defect's levels aren't settled, since at a charge of −1, −2 and −3 a run didn't finish or didn't settle.", "The study goes on without counting those runs of the defect, so none of the numbers below is settled. That leaves no calculated state at a charge of −2, though one there may be stable. It may lie far lower, so any formation energy below may be far too high, and any charge beyond those that were calculated is a guess. As the Fermi level rises through the gap, the defect's charge goes from +3 to +2, then +1, then 0. (+3/+2) lies 0.55 eV above the valence-band top and 4.75 eV below the conduction-band bottom. (+2/+1) lies 0.95 eV above the valence-band top and 4.36 eV below the conduction-band bottom. (+1/0) lies 1.68 eV above the valence-band top and 3.62 eV below the conduction-band bottom.", "At a charge of +3, it has 6 O at 1.77 to 2.06 Å, where Lu had 6 O at 2.18 to 2.30 Å. At a charge of +2, with one unpaired electron and 81% of the atoms' spin on one Cr, it has 6 O at 1.74 to 2.22 Å, where Lu had 6 O at 2.18 to 2.30 Å. At a charge of +1, with two unpaired electrons and 92% of the atoms' spin on one Cr, it has 6 O at 1.86 to 2.19 Å, where Lu had 6 O at 2.18 to 2.30 Å. At a charge of 0, with three unpaired electrons and 98% of the atoms' spin on one Cr, it has 6 O at 2.01 to 2.21 Å, where Lu had 6 O at 2.18 to 2.30 Å.", "Formation energy, not settled: 0.68 eV with the Fermi level in mid-gap (−2.50 eV at the valence-band top and 0.68 eV at the conduction-band bottom), under the conditions of growth that favour the defect most, with chemical potentials, counted from the elements at 0 K, of 0.00 eV for Cr and −3.30 eV for Lu, in equilibrium with solid Lu₂O₃ from the Materials Project and solid Sr₃LuCrO₆ (structure by analogy). Where the energy is below zero, the defect would form until it had moved the Fermi level.", "At a charge of +1 the defect can capture an electron from the conduction-band bottom, which frees 3.62 eV. Its luminescence isn't settled, since its levels aren't, so these numbers are only for information. The atoms then move, by 1.9 amu^½ Å in mass-weighted distance, and give 1.04 eV to phonons, so the emission peaks at 2.58 eV. Of that relaxation, 0.36 eV is the correction for the cell's size, mostly for the ions' polarisation beyond it. The motion and its forces are only those within the cell. By the forces that set off that motion, the phonons' mean energy is 67 meV, and so the Huang–Rhys factor is 16. That makes the band 0.62 eV wide at half its height in the cold, and 0.67 eV at 300 K. The two states' parabolas cross 1.6 eV up, which is the classical barrier to capture without light. Any error in HSE06's gap passes into these energies.", "At a charge of +1, −1, −2 and −3 at least one starting structure didn't settle, or rearranged the whole cell, and is left out. Where Cr has a partly filled d or f shell, its levels are less sure, since r²SCAN misplaces such a shell.", "The remaining notes are on the crystal's structure and ground state.", "Learned potentials relaxed some other structures of this formula and put them higher, and DFT didn't calculate them, so one may still be lower."]}, "run_times": {"this_property": ["Our DFT code, r²SCAN single point (28 atoms, 24 k-points): 17 s on 4 vCPUs (AMD EPYC).", "Our DFT code, HSE06 single point (28 atoms, 12 k-points): 86 s on 16 vCPUs (AMD EPYC).", "Our DFT code, r²SCAN single point with band energies (28 atoms, 48 k-points, bands at 4 k-points): 30 s on 4 vCPUs (AMD EPYC).", "Our DFT code, r²SCAN DFPT Γ-point phonons, permittivity and Born charges with their ground state (28 atoms, 24 k-points, further k-points of its own for the field's response): 2.2 min on 16 vCPUs (AMD EPYC).", "pydefect, finite-size charge corrections, 35 runs: 2 to 4 s each on 4 vCPUs, summing to 90 s.", "Its runs, timed or not, include those on the perfect crystal, and any on an element, but not those behind its hull of competing phases."]}}